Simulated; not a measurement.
{"material": "amorphous Si₀.₅Sn₀.₅O₁.₇₁N₀.₁₉ on GaN", "family": "amorphous insulators on GaN and silicon carbide", "design": {"channel": "GaN", "host": "Sn", "guest": "Si", "share": 0.5, "nitrogen": 0.1}, "what": "one periodic stack of amorphous Si₀.₅Sn₀.₅O₁.₇₁N₀.₁₉ and GaN(0001), with two interfaces", "formula": "Ga120Sn20H18N128O77Si20", "method": "Quenched from the melt with the learned potential PET-MAD, and partly relaxed in r²SCAN with the channel's inner planes held. The barriers use this stack's line-up, HSE06 edges for the channel, and dielectric-dependent PBE0 edges for the vibrating glass. The channel is two mirrored halves, whose backs are capped with hydrogen and face each other across a gap.", "check_against_measurements": {"summary": "Barriers for holes were compared with 18 photoemission values from three groups, mostly of simple oxides on GaN. A change of insulator within one group's values was 0.63 eV off, against 1.03 eV for predicting no change, but among the metal oxides alone it was hardly better than predicting no change. Barriers for electrons failed the same check (1.6 eV off, no better than no change), and oxynitrides, the interface's own dipole and the other properties are unchecked.", "properties": {"barrier for holes": {"bar": "missed, with an error in a change of 0.63 eV, where 0.5 was allowed and predicting no change gives 1.03", "least_change_taken_as_resolved": "0.65 eV"}}, "failed": {"barrier for electrons": "an error in a change of 1.63 eV, against a bar of 0.50 and 1.60 for predicting no change"}}, "known_limit": "Against 12 measured cases on GaN and SiC, ten of this method's conduction edges were within about 0.8 eV, as often high as low. MgO's was about 3 eV too low, and that of an oxide of Al and Ti 1.5 eV too high. So a change in the barrier for electrons between insulators was no better than predicting none.", "caveats": ["By our own rule, a cell is partly crystallised if its cations' strongest Bragg peak is over half a perfect crystal's. Glassy ones have 0.15 to 0.4 of it, and some lie between.", "The hybrid's gaps of these glasses can miss those of real films by about 2 eV either way. Silica's is 9.9 eV against a measured 8.9 (Afanas'ev and Stesmans, 2000), and MgO's barriers on GaN are 2.3 eV for holes and 0.1 for electrons, against a measured 1.2 and 2.8 (Supardan and colleagues, 2019)."], "against_photoemission": "This very pair wasn't compared. In the check's SiO₂ on GaN, the barrier for holes is within 0.1 eV of the median of 2 series of measurements (whose values span 1.2 eV). Nitrogen moves the valence edge, and this design may miss by another amount.", "quench_ps": 13.8, "partly_crystallised": false, "strongest_bragg_peak_of_the_cations": 0.196, "barriers_ev": {"electrons": 0.327, "holes": 1.271}, "r2scan_gap_at_one_k_point_ev": 0.778, "largest_force_left_ev_angstrom": 0.167, "structure_from_learned_potential": {"lattice_angstrom": [[9.567, 5.524, 0.0], [-9.567, 5.524, 0.0], [0.0, 0.0, 48.151]], "sites_fractional": [["Ga", 0.0005, 0.4985, 0.583], ["Ga", 0.1667, 0.8307, 0.5828], ["Ga", 0.0016, 0.0024, 0.5816], ["Ga", 0.1661, 0.3344, 0.5816], ["Ga", 0.3333, 0.6691, 0.5829], ["Ga", 0.3315, 0.1648, 0.5821], ["Ga", 0.5014, 0.4991, 0.5819], ["Ga", 0.671, 0.8375, 0.5801], ["Ga", 0.5062, 0.9987, 0.5843], ["Ga", 0.6649, 0.3345, 0.5843], ["Ga", 0.8354, 0.6681, 0.5819], ["Ga", 0.8384, 0.1707, 0.5796], ["N", 0.1653, 0.6662, 0.5696], ["N", 0.3359, 0.9957, 0.5707], ["N", 0.1666, 0.1689, 0.5689], ["N", 0.3345, 0.5016, 0.5697], ["N", 0.5012, 0.8322, 0.569], ["N", 0.4989, 0.3328, 0.5689], ["N", 0.6693, 0.6678, 0.5693], ["N", 0.8364, 0.0016, 0.5678], ["N", 0.6672, 0.1688, 0.57], ["N", 0.8338, 0.5007, 0.5705], ["N", 0.0023, 0.8329, 0.5689], ["N", 0.0048, 0.3389, 0.5671], ["Ga", 0.1661, 0.6663, 0.529], ["Ga", 0.3339, 0.9989, 0.5294], ["Ga", 0.1667, 0.1673, 0.5286], ["Ga", 0.3333, 0.5003, 0.5289], ["Ga", 0.4996, 0.8332, 0.5287], ["Ga", 0.5001, 0.3333, 0.5287], ["Ga", 0.667, 0.6665, 0.5285], ["Ga", 0.8342, 0.0003, 0.5279], ["Ga", 0.666, 0.1671, 0.5292], ["Ga", 0.8334, 0.4996, 0.5293], ["Ga", 0.0005, 0.8331, 0.5286], ["Ga", 0.0013, 0.3348, 0.5278], ["N", 0.0, 0.5, 0.5155], ["N", 0.1667, 0.8333, 0.5155], ["N", 0.0, 0.0, 0.5155], ["N", 0.1667, 0.3333, 0.5155], ["N", 0.3333, 0.6667, 0.5155], ["N", 0.3333, 0.1667, 0.5155], ["N", 0.5, 0.5, 0.5155], ["N", 0.6667, 0.8333, 0.5155], ["N", 0.5, 0.0, 0.5155], ["N", 0.6667, 0.3333, 0.5155], ["N", 0.8333, 0.6667, 0.5155], ["N", 0.8333, 0.1667, 0.5155], ["Ga", 0.0, 0.5, 0.4748], ["Ga", 0.1667, 0.8333, 0.4748], ["Ga", 0.0, 0.0, 0.4748], ["Ga", 0.1667, 0.3333, 0.4748], ["Ga", 0.3333, 0.6667, 0.4748], ["Ga", 0.3333, 0.1667, 0.4748], ["Ga", 0.5, 0.5, 0.4748], ["Ga", 0.6667, 0.8333, 0.4748], ["Ga", 0.5, 0.0, 0.4748], ["Ga", 0.6667, 0.3333, 0.4748], ["Ga", 0.8333, 0.6667, 0.4748], ["Ga", 0.8333, 0.1667, 0.4748], ["N", 0.1667, 0.6667, 0.4615], ["N", 0.3333, 1.0, 0.4615], ["N", 0.1667, 0.1667, 0.4615], ["N", 0.3333, 0.5, 0.4615], ["N", 0.5, 0.8333, 0.4615], ["N", 0.5, 0.3333, 0.4615], ["N", 0.6667, 0.6667, 0.4615], ["N", 0.8333, 1.0, 0.4615], ["N", 0.6667, 0.1667, 0.4615], ["N", 0.8333, 0.5, 0.4615], ["N", 0.0, 0.8333, 0.4615], ["N", 1.0, 0.3333, 0.4615], ["Ga", 0.1667, 0.6667, 0.4209], ["Ga", 0.3333, 1.0, 0.4209], ["Ga", 0.1667, 0.1667, 0.4209], ["Ga", 0.3333, 0.5, 0.4209], ["Ga", 0.5, 0.8333, 0.4209], ["Ga", 0.5, 0.3333, 0.4209], ["Ga", 0.6667, 0.6667, 0.4209], ["Ga", 0.8333, 1.0, 0.4209], ["Ga", 0.6667, 0.1667, 0.4209], ["Ga", 0.8333, 0.5, 0.4209], ["Ga", 0.0, 0.8333, 0.4209], ["Ga", 1.0, 0.3333, 0.4209], ["N", 0.0, 0.5, 0.4076], ["N", 0.1667, 0.8333, 0.4076], ["N", 0.0, 0.0, 0.4076], ["N", 0.1667, 0.3333, 0.4076], ["N", 0.3333, 0.6667, 0.4076], ["N", 0.3333, 0.1667, 0.4076], ["N", 0.5, 0.5, 0.4076], ["N", 0.6667, 0.8333, 0.4076], ["N", 0.5, 0.0, 0.4076], ["N", 0.6667, 0.3333, 0.4076], ["N", 0.8333, 0.6667, 0.4076], ["N", 0.8333, 0.1667, 0.4076], ["Ga", 0.0, 0.5, 0.367], ["Ga", 0.1667, 0.8333, 0.367], ["Ga", 0.0, 0.0, 0.367], ["Ga", 0.1667, 0.3333, 0.367], ["Ga", 0.3333, 0.6667, 0.367], ["Ga", 0.3333, 0.1667, 0.367], ["Ga", 0.5, 0.5, 0.367], ["Ga", 0.6667, 0.8333, 0.367], ["Ga", 0.5, 0.0, 0.367], ["Ga", 0.6667, 0.3333, 0.367], ["Ga", 0.8333, 0.6667, 0.367], ["Ga", 0.8333, 0.1667, 0.367], ["N", 0.1667, 0.6667, 0.3537], ["N", 0.3333, 1.0, 0.3537], ["N", 0.1667, 0.1667, 0.3537], ["N", 0.3333, 0.5, 0.3537], ["N", 0.5, 0.8333, 0.3537], ["N", 0.5, 0.3333, 0.3537], ["N", 0.6667, 0.6667, 0.3537], ["N", 0.8333, 1.0, 0.3537], ["N", 0.6667, 0.1667, 0.3537], ["N", 0.8333, 0.5, 0.3537], ["N", 0.0, 0.8333, 0.3537], ["N", 1.0, 0.3333, 0.3537], ["H", 0.3333, 1.0, 0.3325], ["H", 0.1667, 0.1667, 0.3325], ["H", 0.3333, 0.5, 0.3325], ["H", 0.5, 0.8333, 0.3325], ["H", 0.6667, 0.6667, 0.3325], ["H", 0.6667, 0.1667, 0.3325], ["H", 0.8333, 0.5, 0.3325], ["H", 0.0, 0.8333, 0.3325], ["H", 1.0, 0.3333, 0.3325], ["Ga", 0.9994, 0.4919, 0.9969], ["Ga", 0.1634, 0.8315, 0.0007], ["Ga", 0.9959, 0.9968, 0.0034], ["Ga", 0.1638, 0.3333, 0.0047], ["Ga", 0.3293, 0.6694, 0.0016], ["Ga", 0.3292, 0.1652, 0.003], ["Ga", 0.4911, 0.5027, 0.9972], ["Ga", 0.6662, 0.8268, 0.0013], ["Ga", 0.4966, 0.0069, 0.9983], ["Ga", 0.6642, 0.3486, 0.9956], ["Ga", 0.8266, 0.6688, 0.0002], ["Ga", 0.8315, 0.1622, 0.9975], ["N", 0.1581, 0.6628, 0.0131], ["N", 0.3301, 0.9995, 0.0147], ["N", 0.1633, 0.1634, 0.0151], ["N", 0.3291, 0.5017, 0.0146], ["N", 0.5024, 0.8405, 0.012], ["N", 0.494, 0.3354, 0.0117], ["N", 0.656, 0.6575, 0.015], ["N", 0.8303, 0.9999, 0.0145], ["N", 0.6683, 0.1763, 0.0093], ["N", 0.8357, 0.5032, 0.011], ["N", 0.9961, 0.8312, 0.0138], ["N", 0.9928, 0.3267, 0.0138], ["Ga", 0.1646, 0.6652, 0.0536], ["Ga", 0.3333, 0.9995, 0.0545], ["Ga", 0.1665, 0.166, 0.0553], ["Ga", 0.3346, 0.501, 0.0545], ["Ga", 0.5009, 0.835, 0.0534], ["Ga", 0.5007, 0.3351, 0.0531], ["Ga", 0.665, 0.665, 0.0544], ["Ga", 0.8326, 0.0007, 0.0545], ["Ga", 0.6675, 0.1689, 0.052], ["Ga", 0.8341, 0.5001, 0.0525], ["Ga", 0.9994, 0.8322, 0.0543], ["Ga", 0.9978, 0.3325, 0.054], ["N", 0.0, 0.5, 0.0672], ["N", 0.1667, 0.8333, 0.0672], ["N", 0.0, 0.0, 0.0672], ["N", 0.1667, 0.3333, 0.0672], ["N", 0.3333, 0.6667, 0.0672], ["N", 0.3333, 0.1667, 0.0672], ["N", 0.5, 0.5, 0.0672], ["N", 0.6667, 0.8333, 0.0672], ["N", 0.5, 0.0, 0.0672], ["N", 0.6667, 0.3333, 0.0672], ["N", 0.8333, 0.6667, 0.0672], ["N", 0.8333, 0.1667, 0.0672], ["Ga", 0.0, 0.5, 0.1079], ["Ga", 0.1667, 0.8333, 0.1079], ["Ga", 0.0, 0.0, 0.1079], ["Ga", 0.1667, 0.3333, 0.1079], ["Ga", 0.3333, 0.6667, 0.1079], ["Ga", 0.3333, 0.1667, 0.1079], ["Ga", 0.5, 0.5, 0.1079], ["Ga", 0.6667, 0.8333, 0.1079], ["Ga", 0.5, 0.0, 0.1079], ["Ga", 0.6667, 0.3333, 0.1079], ["Ga", 0.8333, 0.6667, 0.1079], ["Ga", 0.8333, 0.1667, 0.1079], ["N", 0.1667, 0.6667, 0.1212], ["N", 0.3333, 1.0, 0.1212], ["N", 0.1667, 0.1667, 0.1212], ["N", 0.3333, 0.5, 0.1212], ["N", 0.5, 0.8333, 0.1212], ["N", 0.5, 0.3333, 0.1212], ["N", 0.6667, 0.6667, 0.1212], ["N", 0.8333, 1.0, 0.1212], ["N", 0.6667, 0.1667, 0.1212], ["N", 0.8333, 0.5, 0.1212], ["N", 0.0, 0.8333, 0.1212], ["N", 1.0, 0.3333, 0.1212], ["Ga", 0.1667, 0.6667, 0.1618], ["Ga", 0.3333, 1.0, 0.1618], ["Ga", 0.1667, 0.1667, 0.1618], ["Ga", 0.3333, 0.5, 0.1618], ["Ga", 0.5, 0.8333, 0.1618], ["Ga", 0.5, 0.3333, 0.1618], ["Ga", 0.6667, 0.6667, 0.1618], ["Ga", 0.8333, 1.0, 0.1618], ["Ga", 0.6667, 0.1667, 0.1618], ["Ga", 0.8333, 0.5, 0.1618], ["Ga", 0.0, 0.8333, 0.1618], ["Ga", 1.0, 0.3333, 0.1618], ["N", 0.0, 0.5, 0.1751], ["N", 0.1667, 0.8333, 0.1751], ["N", 0.0, 0.0, 0.1751], ["N", 0.1667, 0.3333, 0.1751], ["N", 0.3333, 0.6667, 0.1751], ["N", 0.3333, 0.1667, 0.1751], ["N", 0.5, 0.5, 0.1751], ["N", 0.6667, 0.8333, 0.1751], ["N", 0.5, 0.0, 0.1751], ["N", 0.6667, 0.3333, 0.1751], ["N", 0.8333, 0.6667, 0.1751], ["N", 0.8333, 0.1667, 0.1751], ["Ga", 0.0, 0.5, 0.2158], ["Ga", 0.1667, 0.8333, 0.2158], ["Ga", 0.0, 0.0, 0.2158], ["Ga", 0.1667, 0.3333, 0.2158], ["Ga", 0.3333, 0.6667, 0.2158], ["Ga", 0.3333, 0.1667, 0.2158], ["Ga", 0.5, 0.5, 0.2158], ["Ga", 0.6667, 0.8333, 0.2158], ["Ga", 0.5, 0.0, 0.2158], ["Ga", 0.6667, 0.3333, 0.2158], ["Ga", 0.8333, 0.6667, 0.2158], ["Ga", 0.8333, 0.1667, 0.2158], ["N", 0.1667, 0.6667, 0.229], ["N", 0.3333, 1.0, 0.229], ["N", 0.1667, 0.1667, 0.229], ["N", 0.3333, 0.5, 0.229], ["N", 0.5, 0.8333, 0.229], ["N", 0.5, 0.3333, 0.229], ["N", 0.6667, 0.6667, 0.229], ["N", 0.8333, 1.0, 0.229], ["N", 0.6667, 0.1667, 0.229], ["N", 0.8333, 0.5, 0.229], ["N", 0.0, 0.8333, 0.229], ["N", 1.0, 0.3333, 0.229], ["H", 0.3333, 1.0, 0.2502], ["H", 0.1667, 0.1667, 0.2502], ["H", 0.3333, 0.5, 0.2502], ["H", 0.5, 0.8333, 0.2502], ["H", 0.6667, 0.6667, 0.2502], ["H", 0.6667, 0.1667, 0.2502], ["H", 0.8333, 0.5, 0.2502], ["H", 0.0, 0.8333, 0.2502], ["H", 1.0, 0.3333, 0.2502], ["Sn", 0.4771, 0.2757, 0.6424], ["N", 0.4603, 0.4544, 0.648], ["O", 0.8576, 0.3826, 0.8533], ["O", 0.4789, 0.1523, 0.6703], ["Sn", 0.1605, 0.6964, 0.6583], ["O", 0.8576, 0.5388, 0.8021], ["O", 0.9445, 0.3837, 0.7721], ["O", 0.9834, 0.4303, 0.9607], ["O", 0.8465, 0.5634, 0.9265], ["O", 0.1125, 0.2002, 0.9208], ["O", 0.2958, 0.4164, 0.7379], ["Si", 0.0049, 0.8455, 0.633], ["N", 0.3653, 0.5738, 0.8078], ["N", 0.7861, 0.7165, 0.9639], ["Sn", 0.0533, 0.346, 0.9341], ["O", 0.8351, 0.1061, 0.9596], ["Si", 0.0565, 0.9752, 0.6906], ["O", 0.1586, 0.3577, 0.6216], ["Si", 0.9966, 0.3287, 0.6314], ["O", 0.1329, 0.4481, 0.8643], ["O", 0.3137, 0.6734, 0.6208], ["O", 0.339, 0.6664, 0.7538], ["O", 0.4644, 0.0495, 0.9627], ["Si", 0.2845, 0.5536, 0.7284], ["O", 0.0482, 0.7982, 0.906], ["Si", 0.1518, 0.1655, 0.9504], ["N", 0.5131, 0.5433, 0.6206], ["O", 0.8838, 0.2062, 0.7091], ["O", 0.2879, 0.7812, 0.9012], ["O", 0.5402, 0.9814, 0.6212], ["Sn", 0.9443, 0.4186, 0.7017], ["O", 0.4396, 0.0531, 0.719], ["Si", 0.9337, 0.638, 0.899], ["O", 0.009, 0.8534, 0.6661], ["Sn", 0.3241, 0.9271, 0.8322], ["Sn", 0.3216, 0.5239, 0.6431], ["O", 0.4024, 0.6254, 0.7036], ["O", 0.9514, 0.1413, 0.7631], ["O", 0.1109, 0.3157, 0.7997], ["Si", 0.8786, 0.1193, 0.6799], ["O", 0.6797, 0.8666, 0.8654], ["O", 0.772, 0.9629, 0.7], ["O", 0.3601, 0.3389, 0.7828], ["Si", 0.8463, 0.972, 0.9486], ["O", 0.3183, 0.3468, 0.8333], ["O", 0.6466, 0.8287, 0.7411], ["Sn", 0.1228, 0.069, 0.8496], ["O", 0.8382, 0.6291, 0.8721], ["O", 0.2976, 0.0105, 0.9176], ["O", 0.9319, 0.3018, 0.9011], ["Si", 0.3589, 0.0293, 0.6897], ["O", 0.7066, 0.6852, 0.6823], ["Si", 0.6286, 0.9336, 0.6398], ["O", 0.4562, 0.5385, 0.961], ["O", 0.6602, 0.0895, 0.7526], ["Sn", 0.756, 0.8695, 0.8286], ["O", 0.7482, 0.0582, 0.6575], ["Sn", 0.7839, 0.5046, 0.8395], ["Sn", 0.4921, 0.5342, 0.8406], ["Si", 0.2734, 0.6645, 0.8138], ["O", 0.1242, 0.5013, 0.7216], ["O", 0.8197, 0.9318, 0.9165], ["O", 0.6396, 0.5952, 0.9158], ["O", 0.2845, 0.1445, 0.9605], ["Sn", 0.6476, 0.7651, 0.9003], ["O", 0.0114, 0.6487, 0.7587], ["Sn", 0.6015, 0.7646, 0.701], ["O", 0.011, 0.0173, 0.9614], ["O", 0.6993, 0.8601, 0.6191], ["O", 0.0215, 0.9816, 0.6185], ["O", 0.0245, 0.565, 0.8902], ["Si", 0.3128, 0.0068, 0.9509], ["O", 0.1837, 0.8689, 0.9636], ["Si", 0.9566, 0.2539, 0.7858], ["O", 0.8496, 0.7087, 0.6225], ["Sn", 0.9544, 0.8006, 0.7584], ["O", 0.7574, 0.3657, 0.7169], ["O", 0.2258, 0.0566, 0.6911], ["O", 0.3016, 0.8721, 0.6764], ["O", 0.1964, 0.5439, 0.6678], ["O", 0.4868, 0.7374, 0.9225], ["O", 0.964, 0.2911, 0.6645], ["Si", 0.4295, 0.4149, 0.7515], ["O", 0.3216, 0.1522, 0.6191], ["Si", 0.3855, 0.6143, 0.9441], ["O", 0.5232, 0.0821, 0.8306], ["O", 0.0072, 0.084, 0.679], ["Si", 0.7177, 0.5697, 0.9418], ["N", 0.5794, 0.2262, 0.7816], ["O", 0.4822, 0.3297, 0.734], ["O", 0.5498, 0.7911, 0.66], ["Si", 0.9781, 0.4119, 0.8757], ["O", 0.5726, 0.3934, 0.8377], ["N", 0.7456, 0.816, 0.9661], ["Sn", 0.634, 0.0814, 0.7962], ["O", 0.6842, 0.6586, 0.8269], ["O", 0.4553, 0.6039, 0.8752], ["Si", 0.2134, 0.8729, 0.8981], ["Si", 0.982, 0.539, 0.7836], ["O", 0.1119, 0.5772, 0.8051], ["O", 0.993, 0.9001, 0.72], ["Sn", 0.2809, 0.6178, 0.884], ["Sn", 0.589, 0.2263, 0.7383], ["O", 0.2948, 0.7223, 0.8463], ["O", 0.834, 0.1775, 0.8084], ["N", 0.2582, 0.0611, 0.8176], ["N", 0.638, 0.891, 0.7983], ["O", 0.9536, 0.9436, 0.8244], ["Sn", 0.676, 0.6888, 0.6429], ["O", 0.2177, 0.9227, 0.8662], ["O", 0.1617, 0.3009, 0.9668], ["O", 0.9799, 0.5827, 0.6782], ["O", 0.2519, 0.5094, 0.9218], ["O", 0.6526, 0.3578, 0.6214], ["Sn", 0.7941, 0.0412, 0.7381], ["Sn", 0.4489, 0.2264, 0.8105], ["O", 0.3153, 0.6753, 0.9645], ["O", 0.3415, 0.8191, 0.7994], ["O", 0.1184, 0.7948, 0.6233], ["O", 0.8928, 0.189, 0.6152], ["Sn", 0.5148, 0.7214, 0.7741], ["Si", 0.2739, 0.3896, 0.8041], ["O", 0.6473, 0.4357, 0.9627], ["O", 0.9961, 0.4688, 0.6211], ["O", 0.5507, 0.5711, 0.7602]]}, "structure_after_r2scan": {"lattice_angstrom": [[9.567, 5.524, 0.0], [-9.567, 5.524, 0.0], [0.0, 0.0, 48.151]], "sites_fractional": [["Ga", 0.9988, 0.4987, 0.5832], ["Ga", 0.1688, 0.8303, 0.5836], ["Ga", 0.0027, 0.0033, 0.5821], ["Ga", 0.1652, 0.3357, 0.5825], ["Ga", 0.3369, 0.6663, 0.5823], ["Ga", 0.3316, 0.1647, 0.5826], ["Ga", 0.5022, 0.5008, 0.582], ["Ga", 0.6704, 0.8397, 0.5797], ["Ga", 0.5046, 0.9988, 0.584], ["Ga", 0.6635, 0.3331, 0.5852], ["Ga", 0.8372, 0.6701, 0.5819], ["Ga", 0.8381, 0.1705, 0.5797], ["N", 0.1669, 0.6658, 0.5703], ["N", 0.335, 0.9959, 0.5707], ["N", 0.1671, 0.1702, 0.5695], ["N", 0.334, 0.4982, 0.5692], ["N", 0.5016, 0.8337, 0.5684], ["N", 0.4991, 0.3325, 0.5692], ["N", 0.6712, 0.6706, 0.5695], ["N", 0.8382, 0.0025, 0.5679], ["N", 0.6673, 0.1687, 0.57], ["N", 0.8319, 0.5008, 0.5707], ["N", 0.005, 0.8341, 0.5693], ["N", 0.0047, 0.3395, 0.5674], ["Ga", 0.1663, 0.6665, 0.5293], ["Ga", 0.3337, 0.999, 0.5295], ["Ga", 0.1669, 0.1679, 0.529], ["Ga", 0.333, 0.4993, 0.5288], ["Ga", 0.4997, 0.8337, 0.5284], ["Ga", 0.5001, 0.3331, 0.5291], ["Ga", 0.6672, 0.6668, 0.5286], ["Ga", 0.8346, 0.0007, 0.5279], ["Ga", 0.666, 0.1672, 0.5293], ["Ga", 0.8327, 0.4993, 0.5295], ["Ga", 0.0011, 0.8334, 0.5287], ["Ga", 0.0015, 0.3348, 0.528], ["N", 0.0, 0.5, 0.5155], ["N", 0.1667, 0.8333, 0.5155], ["N", 0.0, 0.0, 0.5155], ["N", 0.1667, 0.3333, 0.5155], ["N", 0.3333, 0.6667, 0.5155], ["N", 0.3333, 0.1667, 0.5155], ["N", 0.5, 0.5, 0.5155], ["N", 0.6667, 0.8333, 0.5155], ["N", 0.5, 0.0, 0.5155], ["N", 0.6667, 0.3333, 0.5155], ["N", 0.8333, 0.6667, 0.5155], ["N", 0.8333, 0.1667, 0.5155], ["Ga", 0.0, 0.5, 0.4748], ["Ga", 0.1667, 0.8333, 0.4748], ["Ga", 0.0, 0.0, 0.4748], ["Ga", 0.1667, 0.3333, 0.4748], ["Ga", 0.3333, 0.6667, 0.4748], ["Ga", 0.3333, 0.1667, 0.4748], ["Ga", 0.5, 0.5, 0.4748], ["Ga", 0.6667, 0.8333, 0.4748], ["Ga", 0.5, 0.0, 0.4748], ["Ga", 0.6667, 0.3333, 0.4748], ["Ga", 0.8333, 0.6667, 0.4748], ["Ga", 0.8333, 0.1667, 0.4748], ["N", 0.1667, 0.6667, 0.4615], ["N", 0.3333, 1.0, 0.4615], ["N", 0.1667, 0.1667, 0.4615], ["N", 0.3333, 0.5, 0.4615], ["N", 0.5, 0.8333, 0.4615], ["N", 0.5, 0.3333, 0.4615], ["N", 0.6667, 0.6667, 0.4615], ["N", 0.8333, 1.0, 0.4615], ["N", 0.6667, 0.1667, 0.4615], ["N", 0.8333, 0.5, 0.4615], ["N", 0.0, 0.8333, 0.4615], ["N", 1.0, 0.3333, 0.4615], ["Ga", 0.1667, 0.6667, 0.4209], ["Ga", 0.3333, 1.0, 0.4209], ["Ga", 0.1667, 0.1667, 0.4209], ["Ga", 0.3333, 0.5, 0.4209], ["Ga", 0.5, 0.8333, 0.4209], ["Ga", 0.5, 0.3333, 0.4209], ["Ga", 0.6667, 0.6667, 0.4209], ["Ga", 0.8333, 1.0, 0.4209], ["Ga", 0.6667, 0.1667, 0.4209], ["Ga", 0.8333, 0.5, 0.4209], ["Ga", 0.0, 0.8333, 0.4209], ["Ga", 1.0, 0.3333, 0.4209], ["N", 0.0, 0.5, 0.4076], ["N", 0.1667, 0.8333, 0.4076], ["N", 0.0, 0.0, 0.4076], ["N", 0.1667, 0.3333, 0.4076], ["N", 0.3333, 0.6667, 0.4076], ["N", 0.3333, 0.1667, 0.4076], ["N", 0.5, 0.5, 0.4076], ["N", 0.6667, 0.8333, 0.4076], ["N", 0.5, 0.0, 0.4076], ["N", 0.6667, 0.3333, 0.4076], ["N", 0.8333, 0.6667, 0.4076], ["N", 0.8333, 0.1667, 0.4076], ["Ga", 0.0, 0.5, 0.367], ["Ga", 0.1667, 0.8333, 0.367], ["Ga", 0.0, 0.0, 0.367], ["Ga", 0.1667, 0.3333, 0.367], ["Ga", 0.3333, 0.6667, 0.367], ["Ga", 0.3333, 0.1667, 0.367], ["Ga", 0.5, 0.5, 0.367], ["Ga", 0.6667, 0.8333, 0.367], ["Ga", 0.5, 0.0, 0.367], ["Ga", 0.6667, 0.3333, 0.367], ["Ga", 0.8333, 0.6667, 0.367], ["Ga", 0.8333, 0.1667, 0.367], ["N", 0.1667, 0.6667, 0.3537], ["N", 0.3333, 1.0, 0.3537], ["N", 0.1667, 0.1667, 0.3537], ["N", 0.3333, 0.5, 0.3537], ["N", 0.5, 0.8333, 0.3537], ["N", 0.5, 0.3333, 0.3537], ["N", 0.6667, 0.6667, 0.3537], ["N", 0.8333, 1.0, 0.3537], ["N", 0.6667, 0.1667, 0.3537], ["N", 0.8333, 0.5, 0.3537], ["N", 0.0, 0.8333, 0.3537], ["N", 1.0, 0.3333, 0.3537], ["H", 0.3333, 1.0, 0.3325], ["H", 0.1667, 0.1667, 0.3325], ["H", 0.3333, 0.5, 0.3325], ["H", 0.5, 0.8333, 0.3325], ["H", 0.6667, 0.6667, 0.3325], ["H", 0.6667, 0.1667, 0.3325], ["H", 0.8333, 0.5, 0.3325], ["H", 0.0, 0.8333, 0.3325], ["H", 1.0, 0.3333, 0.3325], ["Ga", 0.0007, 0.4904, 0.9969], ["Ga", 0.165, 0.8311, 0.0003], ["Ga", 0.997, 0.9954, 0.0033], ["Ga", 0.1657, 0.3319, 0.0044], ["Ga", 0.3328, 0.6698, 0.0012], ["Ga", 0.3317, 0.1644, 0.0029], ["Ga", 0.4946, 0.503, 0.9979], ["Ga", 0.6679, 0.8249, 0.0006], ["Ga", 0.4992, 0.006, 0.9987], ["Ga", 0.6675, 0.3474, 0.9955], ["Ga", 0.8287, 0.6696, 0.9995], ["Ga", 0.8332, 0.1598, 0.9976], ["N", 0.1614, 0.6624, 0.0126], ["N", 0.3321, 0.9991, 0.0146], ["N", 0.1654, 0.1624, 0.015], ["N", 0.3306, 0.5011, 0.0144], ["N", 0.5047, 0.8402, 0.0122], ["N", 0.4965, 0.3348, 0.0117], ["N", 0.6582, 0.6575, 0.0153], ["N", 0.8321, 0.9986, 0.0145], ["N", 0.6708, 0.1754, 0.0096], ["N", 0.8386, 0.5035, 0.0111], ["N", 0.9994, 0.8315, 0.0139], ["N", 0.9948, 0.3254, 0.0137], ["Ga", 0.165, 0.6652, 0.0533], ["Ga", 0.3333, 0.9994, 0.0545], ["Ga", 0.1666, 0.1658, 0.0552], ["Ga", 0.3346, 0.5011, 0.0543], ["Ga", 0.5014, 0.8351, 0.0533], ["Ga", 0.501, 0.3351, 0.0531], ["Ga", 0.6653, 0.6653, 0.0544], ["Ga", 0.8326, 0.0004, 0.0544], ["Ga", 0.6679, 0.1689, 0.052], ["Ga", 0.8345, 0.5006, 0.0523], ["Ga", 0.9997, 0.8322, 0.0542], ["Ga", 0.9979, 0.3323, 0.0539], ["N", 0.0, 0.5, 0.0672], ["N", 0.1667, 0.8333, 0.0672], ["N", 0.0, 0.0, 0.0672], ["N", 0.1667, 0.3333, 0.0672], ["N", 0.3333, 0.6667, 0.0672], ["N", 0.3333, 0.1667, 0.0672], ["N", 0.5, 0.5, 0.0672], ["N", 0.6667, 0.8333, 0.0672], ["N", 0.5, 0.0, 0.0672], ["N", 0.6667, 0.3333, 0.0672], ["N", 0.8333, 0.6667, 0.0672], ["N", 0.8333, 0.1667, 0.0672], ["Ga", 0.0, 0.5, 0.1079], ["Ga", 0.1667, 0.8333, 0.1079], ["Ga", 0.0, 0.0, 0.1079], ["Ga", 0.1667, 0.3333, 0.1079], ["Ga", 0.3333, 0.6667, 0.1079], ["Ga", 0.3333, 0.1667, 0.1079], ["Ga", 0.5, 0.5, 0.1079], ["Ga", 0.6667, 0.8333, 0.1079], ["Ga", 0.5, 0.0, 0.1079], ["Ga", 0.6667, 0.3333, 0.1079], ["Ga", 0.8333, 0.6667, 0.1079], ["Ga", 0.8333, 0.1667, 0.1079], ["N", 0.1667, 0.6667, 0.1212], ["N", 0.3333, 1.0, 0.1212], ["N", 0.1667, 0.1667, 0.1212], ["N", 0.3333, 0.5, 0.1212], ["N", 0.5, 0.8333, 0.1212], ["N", 0.5, 0.3333, 0.1212], ["N", 0.6667, 0.6667, 0.1212], ["N", 0.8333, 1.0, 0.1212], ["N", 0.6667, 0.1667, 0.1212], ["N", 0.8333, 0.5, 0.1212], ["N", 0.0, 0.8333, 0.1212], ["N", 1.0, 0.3333, 0.1212], ["Ga", 0.1667, 0.6667, 0.1618], ["Ga", 0.3333, 1.0, 0.1618], ["Ga", 0.1667, 0.1667, 0.1618], ["Ga", 0.3333, 0.5, 0.1618], ["Ga", 0.5, 0.8333, 0.1618], ["Ga", 0.5, 0.3333, 0.1618], ["Ga", 0.6667, 0.6667, 0.1618], ["Ga", 0.8333, 1.0, 0.1618], ["Ga", 0.6667, 0.1667, 0.1618], ["Ga", 0.8333, 0.5, 0.1618], ["Ga", 0.0, 0.8333, 0.1618], ["Ga", 1.0, 0.3333, 0.1618], ["N", 0.0, 0.5, 0.1751], ["N", 0.1667, 0.8333, 0.1751], ["N", 0.0, 0.0, 0.1751], ["N", 0.1667, 0.3333, 0.1751], ["N", 0.3333, 0.6667, 0.1751], ["N", 0.3333, 0.1667, 0.1751], ["N", 0.5, 0.5, 0.1751], ["N", 0.6667, 0.8333, 0.1751], ["N", 0.5, 0.0, 0.1751], ["N", 0.6667, 0.3333, 0.1751], ["N", 0.8333, 0.6667, 0.1751], ["N", 0.8333, 0.1667, 0.1751], ["Ga", 0.0, 0.5, 0.2158], ["Ga", 0.1667, 0.8333, 0.2158], ["Ga", 0.0, 0.0, 0.2158], ["Ga", 0.1667, 0.3333, 0.2158], ["Ga", 0.3333, 0.6667, 0.2158], ["Ga", 0.3333, 0.1667, 0.2158], ["Ga", 0.5, 0.5, 0.2158], ["Ga", 0.6667, 0.8333, 0.2158], ["Ga", 0.5, 0.0, 0.2158], ["Ga", 0.6667, 0.3333, 0.2158], ["Ga", 0.8333, 0.6667, 0.2158], ["Ga", 0.8333, 0.1667, 0.2158], ["N", 0.1667, 0.6667, 0.229], ["N", 0.3333, 1.0, 0.229], ["N", 0.1667, 0.1667, 0.229], ["N", 0.3333, 0.5, 0.229], ["N", 0.5, 0.8333, 0.229], ["N", 0.5, 0.3333, 0.229], ["N", 0.6667, 0.6667, 0.229], ["N", 0.8333, 1.0, 0.229], ["N", 0.6667, 0.1667, 0.229], ["N", 0.8333, 0.5, 0.229], ["N", 0.0, 0.8333, 0.229], ["N", 1.0, 0.3333, 0.229], ["H", 0.3333, 1.0, 0.2502], ["H", 0.1667, 0.1667, 0.2502], ["H", 0.3333, 0.5, 0.2502], ["H", 0.5, 0.8333, 0.2502], ["H", 0.6667, 0.6667, 0.2502], ["H", 0.6667, 0.1667, 0.2502], ["H", 0.8333, 0.5, 0.2502], ["H", 0.0, 0.8333, 0.2502], ["H", 1.0, 0.3333, 0.2502], ["Sn", 0.4725, 0.2757, 0.6427], ["N", 0.449, 0.4523, 0.6444], ["O", 0.8869, 0.3897, 0.8508], ["O", 0.4666, 0.1716, 0.6753], ["Sn", 0.1439, 0.7151, 0.6658], ["O", 0.8904, 0.5449, 0.8019], ["O", 0.9595, 0.3556, 0.7773], ["O", 0.9964, 0.4324, 0.9606], ["O", 0.8629, 0.5666, 0.9278], ["O", 0.1136, 0.1928, 0.9206], ["O", 0.3391, 0.41, 0.7393], ["Si", 0.0099, 0.8515, 0.6337], ["N", 0.3903, 0.5547, 0.808], ["N", 0.7921, 0.713, 0.9635], ["Sn", 0.0542, 0.3377, 0.934], ["O", 0.8419, 0.1066, 0.9595], ["Si", 0.0459, 0.9855, 0.691], ["O", 0.1511, 0.3635, 0.6226], ["Si", 0.9882, 0.3306, 0.6314], ["O", 0.1553, 0.4519, 0.8656], ["O", 0.3476, 0.6735, 0.6195], ["O", 0.3725, 0.6554, 0.7517], ["O", 0.4692, 0.0474, 0.9628], ["Si", 0.3105, 0.5336, 0.728], ["O", 0.0629, 0.798, 0.9048], ["Si", 0.1531, 0.1592, 0.9503], ["N", 0.5323, 0.5345, 0.6205], ["O", 0.9085, 0.1978, 0.7096], ["O", 0.3002, 0.7743, 0.9008], ["O", 0.5273, 0.9791, 0.6212], ["Sn", 0.9666, 0.4085, 0.7039], ["O", 0.445, 0.0486, 0.7214], ["Si", 0.947, 0.6356, 0.9], ["O", 0.0182, 0.8569, 0.6676], ["Sn", 0.3537, 0.9086, 0.8322], ["Sn", 0.3142, 0.5273, 0.6459], ["O", 0.4105, 0.6009, 0.7003], ["O", 0.9767, 0.123, 0.7643], ["O", 0.1368, 0.2945, 0.801], ["Si", 0.8662, 0.1154, 0.6787], ["O", 0.7075, 0.8462, 0.8647], ["O", 0.7478, 0.966, 0.6981], ["O", 0.3891, 0.3214, 0.785], ["Si", 0.8473, 0.9665, 0.9491], ["O", 0.3366, 0.3291, 0.8356], ["O", 0.6708, 0.802, 0.7392], ["Sn", 0.1451, 0.0423, 0.8462], ["O", 0.849, 0.624, 0.8732], ["O", 0.3104, 0.0052, 0.9168], ["O", 0.9414, 0.2996, 0.9], ["Si", 0.3553, 0.0405, 0.694], ["O", 0.7142, 0.6922, 0.6794], ["Si", 0.6193, 0.9356, 0.6395], ["O", 0.4603, 0.5286, 0.9611], ["O", 0.6936, 0.0625, 0.7524], ["Sn", 0.7861, 0.8489, 0.8285], ["O", 0.7365, 0.0678, 0.6564], ["Sn", 0.8038, 0.5061, 0.8399], ["Sn", 0.5116, 0.5136, 0.8416], ["Si", 0.3039, 0.6485, 0.8146], ["O", 0.1473, 0.4694, 0.7227], ["O", 0.8285, 0.9332, 0.9164], ["O", 0.6484, 0.5829, 0.9158], ["O", 0.2864, 0.1384, 0.96], ["Sn", 0.6671, 0.7571, 0.9014], ["O", 0.0324, 0.6138, 0.7595], ["Sn", 0.6047, 0.7622, 0.6993], ["O", 0.013, 0.0133, 0.9619], ["O", 0.6974, 0.8688, 0.6188], ["O", 0.0237, 0.9858, 0.6193], ["O", 0.0355, 0.5621, 0.8907], ["Si", 0.3187, 0.0038, 0.9504], ["O", 0.1902, 0.8655, 0.9631], ["Si", 0.9808, 0.2263, 0.7881], ["O", 0.8572, 0.7157, 0.6226], ["Sn", 0.9058, 0.6945, 0.7657], ["O", 0.785, 0.355, 0.7214], ["O", 0.2129, 0.0545, 0.697], ["O", 0.3023, 0.8859, 0.6798], ["O", 0.1873, 0.5632, 0.6673], ["O", 0.4863, 0.7163, 0.919], ["O", 0.9551, 0.2955, 0.6648], ["Si", 0.4651, 0.4008, 0.7545], ["O", 0.3197, 0.1448, 0.6197], ["Si", 0.3924, 0.6055, 0.9442], ["O", 0.5533, 0.0582, 0.8306], ["O", 0.9913, 0.0759, 0.6732], ["Si", 0.7288, 0.5665, 0.9428], ["N", 0.6208, 0.2092, 0.7828], ["O", 0.5217, 0.318, 0.7379], ["O", 0.5463, 0.7941, 0.6599], ["Si", 0.9989, 0.415, 0.8754], ["O", 0.5948, 0.3731, 0.8376], ["N", 0.7381, 0.8123, 0.9653], ["Sn", 0.6661, 0.056, 0.7959], ["O", 0.7064, 0.6336, 0.8272], ["O", 0.4756, 0.5896, 0.8748], ["Si", 0.2276, 0.8666, 0.8975], ["Si", 0.0097, 0.5146, 0.7861], ["O", 0.1391, 0.5614, 0.8073], ["O", 0.9615, 0.9389, 0.7199], ["Sn", 0.3099, 0.6142, 0.8859], ["Sn", 0.6173, 0.2026, 0.74], ["O", 0.331, 0.7145, 0.8466], ["O", 0.8616, 0.1418, 0.8113], ["N", 0.2916, 0.0434, 0.8166], ["N", 0.6643, 0.8651, 0.7988], ["O", 0.9761, 0.8925, 0.8214], ["Sn", 0.6794, 0.6981, 0.6404], ["O", 0.2368, 0.9109, 0.8646], ["O", 0.1639, 0.2948, 0.9667], ["O", 0.9848, 0.5884, 0.6892], ["O", 0.2562, 0.4992, 0.9229], ["O", 0.6464, 0.3345, 0.6227], ["Sn", 0.8372, 0.0161, 0.736], ["Sn", 0.4845, 0.2048, 0.8106], ["O", 0.3351, 0.6813, 0.9639], ["O", 0.3687, 0.7991, 0.7989], ["O", 0.1229, 0.7987, 0.6256], ["O", 0.8896, 0.1879, 0.6155], ["Sn", 0.5433, 0.7051, 0.7732], ["Si", 0.2994, 0.3702, 0.8056], ["O", 0.6579, 0.4256, 0.9618], ["O", 0.9818, 0.4666, 0.621], ["O", 0.589, 0.554, 0.765]]}, "definitions": "The barrier for holes is the channel's valence edge less the insulator's, and that for electrons is the insulator's conduction edge less the channel's. By our own rule, the glass's valence edge passes over one filled level for every 20 anions, which in oxides usually puts it 0.2 to 0.7 eV under the highest, and with nitrogen can put it further. Its conduction edge passes over up to as many empty levels that are spread over fewer than ten atoms.", "run_times": ["r²SCAN and HSE06 on the channel's crystal (4 atoms): 11 s on 16 vCPUs (Intel Xeon).", "melt, quench and vibrations of the glass with PET-MAD, 6 runs (116 atoms): 1,373 to 2,577 s each on 4 vCPUs (AMD EPYC, Intel Xeon).", "r²SCAN relaxation of the glass in the DFT code, 6 runs (116 atoms): 417 to 807 s each on 16 vCPUs (AMD EPYC, Intel Xeon).", "levels of the glass in the DFT code, once with HSE06 and twice with dielectric-dependent PBE0, 6 runs (116 atoms): 296 to 894 s each on 16 vCPUs (AMD EPYC, Intel Xeon).", "melt and quench of the insulator on the channel with PET-MAD, 10 runs (293 atoms): 794 to 1,781 s each on 16 vCPUs (AMD EPYC, Intel Xeon).", "r²SCAN relaxation of the stack in the DFT code, 10 runs (383 atoms): 383 to 1,593 s each on 16 vCPUs (AMD EPYC, Intel Xeon)."]}